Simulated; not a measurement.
{"formula": "In2CrSbO8", "space_group": "Cmmm", "property": "electric field gradients and quadrupole couplings", "method": {"name": "r²SCAN+U (U = 1 eV on Cr)", "program": "dft", "known_error": "In our tests on 74 crystals, none a known magnet or with a U, 83 quadrupole couplings lay typically 10% from the measured ones, but small ones can be far off, and in four salts with nearly degenerate d orbitals Fe's Mössbauer splittings were mostly 1.6 to 3 times too large."}, "notes": ["The gradients are for atoms at rest. Vzz is the tensor's principal value of largest size. A coupling is the size of eQVzz/h, for the isotope's tabulated quadrupole moment Q (Stone, IAEA, INDC(NDS)-0833, 2021). A site's number counts its element's sites in the structure's order.", "Spin–orbit coupling is left out, which can move the gradients at and beside In and Sb. In our tests it moved some heavy elements' by next to nothing, and Bi's in Bi₂Se₃ by over half.", "The gradients are those of the magnetic state, whose order, uneven filling of the orbitals or slight distortion can give a site a gradient or an asymmetry that the structure's symmetry forbids. Where it makes a site's atoms differ, the largest is given. An NQR line leaves out the hyperfine field of that order, which would split it.", "The remaining notes are on the crystal's structure and ground state.", "r²SCAN+U can choose the wrong magnetic order, or give one to a crystal that really has none."], "caution": "Some of these results are doubtful; see the notes after them.", "values": {"sites": {"In": {"Vzz_1e21_V_per_m2": 1.3, "asymmetry": 0.23, "isotope": "115In", "quadrupole_coupling_size_MHz": 24.3, "highest_NQR_line_MHz": 4.03}, "Cr": {"Vzz_1e21_V_per_m2": 1.48, "asymmetry": 0.12, "isotope": "53Cr", "quadrupole_coupling_size_MHz": 5.35, "highest_NQR_line_MHz": 2.68}, "Sb": {"Vzz_1e21_V_per_m2": 12.6, "asymmetry": 0.82, "Vzz_axis": "along b", "isotope": "121Sb", "quadrupole_coupling_size_MHz": 166, "highest_NQR_line_MHz": 45.2}, "O1": {"Vzz_1e21_V_per_m2": 4.1, "asymmetry": 0.61, "isotope": "17O", "quadrupole_coupling_size_MHz": 2.54, "highest_NQR_line_MHz": 0.716}, "O2": {"Vzz_1e21_V_per_m2": 9.36, "asymmetry": 0.99, "isotope": "17O", "quadrupole_coupling_size_MHz": 5.79, "highest_NQR_line_MHz": 1.53}, "O3": {"Vzz_1e21_V_per_m2": -9.89, "asymmetry": 0.47, "isotope": "17O", "quadrupole_coupling_size_MHz": 6.12, "highest_NQR_line_MHz": 1.77}}}, "structure": {"cell": {"a": 6.588, "b": 6.792, "c": 6.256}, "sites": [["In", "4k", 0, 0, 0.2456], ["Cr", "2b", 0.5, 0, 0], ["Sb", "2c", 0.5, 0, 0.5], ["O", "4g", 0.229, 0, 0], ["O", "4h", 0.2069, 0, 0.5], ["O", "8n", 0, 0.3187, 0.2413]], "relaxed_in": "r²SCAN+U (U = 1 eV on Cr)", "starting_structure": "a calculated one from the Alexandria database"}, "ground_state": {"method": "r²SCAN+U", "program": "dft", "energy_above_hull_meV_per_atom": 103, "magnetic_order": "antiferromagnetic", "kind_of_order_is_decided_in_this_method": false}, "notes_on_the_results": {"notes": ["By Löwdin's projections, Sb's p orbital along the axis of Vzz holds 0.56 electrons, and the two across it 0.58 each on average. These counts move charge from anions to cations, so they compare only between sites with like neighbours, and to about 0.03 electron. In our tests an imbalance of under 0.2 electron followed the gradient poorly.", "Where the asymmetry is near 1, Vzz's sign and axis say little.", "The remaining notes are on the crystal's structure and ground state.", "The magnetic order is undecided, since the lowest states are too close to rank with confidence.", "The gap depends on the order: in r²SCAN+U and on the same k-points, another state, with a net moment of 1.0 μB per formula unit, has a gap that is 0.26 eV narrower.", "The electrons with a U may settle in several states, and this is the lowest that a search found in this cell.", "In our tests on oxides of tetravalent or pentavalent Cr, so narrow a gap in r²SCAN with a U was typically a quarter of HSE06's. So it may be several times too narrow, though the only one that we could set against measurement was too wide."]}, "run_times": {"this_property": ["r²SCAN+U single point with electric field gradients (24 atoms, 128 k-points, spin-polarised): 20 s on 16 vCPUs (AMD EPYC).", "r²SCAN+U single point (24 atoms, 128 k-points, spin-polarised): 21 s on 16 vCPUs (AMD EPYC).", "Together these used 11 vCPU-minutes."]}}